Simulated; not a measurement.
{"property": "formation energy and charge levels of a defect in a 2D semiconductor or insulator", "host": "monolayer WS₂ (2H)", "formula": "WS2", "defect": "an adatom of Se", "symbol": "Se_ad", "series": ["Adatoms on monolayer WS₂, with what is put in changing", "Monolayers with Se as an adatom, with the host changing"], "method": "Plane-wave PAW DFT in our DFT code, on a free-standing monolayer that repeats only in its plane, with no symmetry and no vibrations. r²SCAN+rVV10 made 75 rough relaxations in a cell of 48 sites at one k-point, from different sites, remade bonds, random moves and net spins, and from the lowest neutral shapes among 120 relaxations in the learned potential PET-MAD and in another. r²SCAN+rVV10 relaxed the lowest few at each charge in the main cell of 108 sites at Γ, and HSE06, which has no dispersion here, relaxed the lowest few of those, and each charge's shape at the next. r²SCAN+rVV10 also tried HSE06's lowest. rev-vdW-DF2 relaxed only r²SCAN+rVV10's lowest, or failing that HSE06's. Each of these three functionals has its own lattice, which is held. Forces were brought under 0.025 eV/Å. The charges from −2 to +2 were tried. The screened hybrid is a single point on HSE06's structure. It is r²SCAN with a share of exact exchange that follows the sheet's calculated screening, from 7% at short range to 100% at long range. Spin–orbit coupling is only in the values that name it, which are single points with any moment along the normal. Each listed charge's lowest state in the main cell was tested by our DFT code's search for lower electronic states. A charged cell is corrected to a lone defect by our own form of the dielectric-slab correction (after Komsa and others, Phys. Rev. X 4, 031044), with r²SCAN+rVV10's static polarisabilities and the far atoms' potentials.", "lab_check_and_known_error": "This kind missed its lab check for levels, sites and ionisation energies, and passed it for the type of doping. The levels were measured by tunnelling in Mo and W dichalcogenides on substrates, while these sheets are free, and are themselves uncertain by 0.1 to 0.35 eV. With spin–orbit shifts added, HSE06's one-electron levels missed 21 measured depths by 0.30 eV on average (14% of the gap, against a mark of 10%), mostly by being shallower, and ordered 87% of clearly different pairs rightly. Its charge transition levels missed 12 by 0.29 eV (15%), the screened hybrid's by 0.27 (14%), and both ordered only 55% rightly. HSE06 had the measured type of doping in 24 of 26 cases, and the site, shape or spin in 10 of 14, some of them measured on thicker crystals, and two hosts' ionisation energies missed by 3% on average. Before doubtful measurements were set aside those were 25 of 29, 10 of 15 and, for three hosts, 6%. No formation energy was checked against a measurement. In r²SCAN+rVV10, and mostly in Mo and W dichalcogenides, a cell about twice as large moved formation energies and levels by 0.02 eV on average (under 1% of the mean energy or gap), though a shallow carrier's can move by 0.2. In that functional VASP repeated 49 formation energies to 0.02 eV on average (0.7% of their mean size), and 99 levels to under 0.01 eV (0.3% of the gap). In 59 cases from across this kind, a search with three times the starts found an HSE06 state that was over 0.1 eV lower (4% of a typical gap) at 10 of 195 charges, by up to 0.85 eV, though at none in a Mo or W dichalcogenide.", "definitions": "A defect counts as named while its guests stay near their sites and no other atom leaves its own by most of a bond. Other defects of the same atoms, such as swaps, weren't searched in full. Charge transition levels are thermodynamic, between the lowest shapes and spins found at each charge, and include the weakly screened energy of charging a sheet in vacuum. Of the band gaps, only the screened hybrid's and G₀W₀'s have that energy too, so a level just beyond another method's edge (a negative depth) can be inside a free sheet's gap. The screened hybrid's depths can be a few tenths of an eV too large, as its gap is mostly wider than G₀W₀'s and lacks spin–orbit coupling. A substrate or a dielectric would narrow the gap, and make donors and acceptors shallower. A carrier spreads over the cell if its mean weight on the outer half of the atoms is over 60% of that on all. A charge that is only such a carrier isn't counted, and a method that doesn't hold a charge has no value for its levels. A defect that is positive at mid-gap acts as a donor, and one that is negative as an acceptor, while a neutral one may still be a deep trap. There two charges are given where a level lies within 0.1 eV, and a neutral defect's spread carrier counts as given up. The screening length is 2π times the in-plane polarisability. One-electron levels are Kohn–Sham eigenvalues above that method's valence band, aligned by the far atoms with no charge correction. They're among the ten bands on either side of the last filled one, less those that spread over the cell. Without spin or spin–orbit coupling each holds two electrons. HSE06's solid reservoirs have r²SCAN+rVV10's cells, which are scaled to its own minimum unless they hold layers, chains or molecules. In a limit that is rich in one of the host's elements, the monolayer sets the other's, and no further compound is considered. A method in which the monolayer is unstable against its elements has no such limits. Heights count from the bent sheet, and nearest atoms are in Å from the defect's middle, with z along the normal. Moments are Hirshfeld's. A small v is a vacancy.", "notes": ["At the charge +2, HSE06 didn't hold a further hole at the defect.", "In HSE06 the level to the charge -2 lies well inside the conduction band, and isn't listed.", "In the screened hybrid the charge +1 is stable over less than 0.15 eV, which is within the method's error.", "In the screened hybrid the charge -1 is stable over less than 0.15 eV, which is within the method's error."], "host_values": {"lattice_constants_Å": {"HSE06": [3.159], "r²SCAN+rVV10": [3.17], "rev-vdW-DF2": [3.173]}, "bonds_in_HSE06_Å": {"W–S": [2.4]}, "band_gap_eV": {"HSE06": 2.36, "screened hybrid": 2.93, "r²SCAN+rVV10": 1.97, "rev-vdW-DF2": 1.86, "r²SCAN+rVV10 with spin–orbit coupling": 1.71, "G₀W₀ from r²SCAN, on HSE06's structure": 2.7}, "valence_band_from_the_vacuum_eV": {"HSE06": -6.11, "screened hybrid": -6.43, "r²SCAN+rVV10": -5.95, "rev-vdW-DF2": -5.93, "r²SCAN+rVV10 with spin–orbit coupling": -5.72}, "static_screening_length_in_r²SCAN+rVV10_Å": 37.7, "formation_energy_eV_per_formula_unit": {"HSE06": -2.74, "r²SCAN+rVV10": -2.55, "rev-vdW-DF2": -2.49}}, "formation_energy_when_neutral_eV": {"from solid Se (P3_121)": {"HSE06": 1.38, "r²SCAN+rVV10": 1.34, "rev-vdW-DF2": 1.34}}, "energy_released_as_the_free_neutral_atom_joins_the_sheet_eV": {"HSE06": 0.98, "r²SCAN+rVV10": 1.36, "rev-vdW-DF2": 1.48}, "charge_with_the_Fermi_level_at_mid_gap": {"HSE06": "0", "screened hybrid": "0", "r²SCAN+rVV10": "0", "rev-vdW-DF2": "0"}, "charges_stable_within_the_gap": {"HSE06": [0], "screened hybrid": [1, 0, -1]}, "charge_transition_levels": [{"transition": "(+1/0)", "caution": "Some of these results are doubtful; see the notes after them.", "from_the_vacuum_eV": {"HSE06": -6.39, "screened hybrid": -6.37}, "above_the_valence_band_eV": {"HSE06": -0.27, "screened hybrid": 0.06}, "below_the_conduction_band_eV": {"HSE06": 2.63, "screened hybrid": 2.87}, "notes_on_the_results": {"caution": ["The defect overlaps its images, so this value depends on the cell's size."]}}, {"transition": "(0/-1)", "from_the_vacuum_eV": {"HSE06": -3.41, "screened hybrid": -3.51, "r²SCAN+rVV10": -3.58, "rev-vdW-DF2": -3.76, "r²SCAN+rVV10 with spin–orbit coupling": -3.6}, "above_the_valence_band_eV": {"HSE06": 2.7, "screened hybrid": 2.92, "r²SCAN+rVV10": 2.37, "rev-vdW-DF2": 2.17, "r²SCAN+rVV10 with spin–orbit coupling": 2.12}, "below_the_conduction_band_eV": {"HSE06": -0.34, "screened hybrid": 0.0, "r²SCAN+rVV10": -0.4, "rev-vdW-DF2": -0.31, "r²SCAN+rVV10 with spin–orbit coupling": -0.41}}], "agreement_of_the_methods": "HSE06, r²SCAN+rVV10 and rev-vdW-DF2 agree on the sign of the formation energy from the elements, and span 0.04 eV, or 3% of the largest. HSE06, screened hybrid, r²SCAN+rVV10 and rev-vdW-DF2 agree on its charge at mid-gap. From the vacuum, the 2 functionals' (+1/0) levels span 0.02 eV, or 1% of HSE06's gap. From the vacuum, the 4 functionals' (0/-1) levels span 0.35 eV, or 15% of HSE06's gap.", "states": [{"charge": 1, "method": "HSE06", "net_spin_μB": 1, "structure": "One Se lies 2.06 Å beyond the sheet's outer plane of atoms, in line with a site of S along the normal, with 1 S at 2.11 Å.", "largest_moments_μB": ["Se 0.34", "W 0.06", "W 0.05"], "Bader_charges_e": ["Se +0.10"], "one_electron_levels_in_the_gap_eV": {"HSE06": ["2.35: up, empty, 43% on S, 40% on W, 17% on Se", "0.19: down, empty, 46% on W, 29% on Se, 24% on S"]}, "charge_correction_eV": 0.78, "nearest_atoms": ["Se 0.00 0.00 3.63", "S -0.01 0.04 1.51", "S 1.57 -2.68 1.57", "S -1.60 -2.68 1.57", "S 3.15 0.08 1.57", "S -3.18 0.08 1.57", "S 1.57 2.82 1.57", "S -1.60 2.82 1.57"]}, {"charge": 0, "method": "HSE06", "net_spin_μB": 0, "structure": "One Se lies 2.06 Å beyond the sheet's outer plane of atoms, in line with a site of S along the normal, with 1 S at 2.10 Å.", "Bader_charges_e": ["Se -0.08"], "one_electron_levels_in_the_gap_eV": {"HSE06": ["0.07 (×2): filled, 50% on W, 25% on S, 25% on Se"], "r²SCAN+rVV10 with spin–orbit coupling": []}, "nearest_atoms": ["Se 0.00 0.00 3.62", "S 0.00 0.00 1.51", "S -1.58 2.73 1.56", "S -3.16 0.00 1.56", "S 1.59 2.73 1.56", "S -1.58 -2.74 1.56", "S 1.58 -2.74 1.56", "S 3.16 0.00 1.56"]}, {"charge": -1, "method": "HSE06", "net_spin_μB": 1, "structure": "One Se lies 2.22 Å beyond the sheet's outer plane of atoms, in line with a site of S along the normal, with 1 S at 2.17 Å.", "largest_moments_μB": ["Se 0.21", "S 0.08", "W 0.07", "W 0.07", "W 0.07", "S 0.06"], "Bader_charges_e": ["Se -0.29"], "one_electron_levels_in_the_gap_eV": {"HSE06": ["0.36 (×2): up, filled, 66% on Se, 17% on W, 16% on S", "2.02: up, filled, 41% on S, 41% on W, 18% on Se", "0.44 (×2): down, filled, 68% on Se, 16% on S, 16% on W"], "r²SCAN+rVV10 with spin–orbit coupling": ["0.06: filled", "0.13: filled", "0.27: filled", "0.34: filled", "1.58: filled"]}, "charge_correction_eV": 0.91, "nearest_atoms": ["Se 0.00 0.00 3.78", "S 0.00 0.00 1.61", "S 3.15 0.00 1.56", "S 1.58 2.73 1.56", "S 1.57 -2.73 1.56", "S -1.57 -2.73 1.56", "S -1.58 2.73 1.56", "S -3.15 0.00 1.56"]}], "lowest_neutral_shapes_of_the_search": [{"method": "r²SCAN+rVV10, roughly, in the small cell", "above_the_lowest_eV": 0.0, "net_spin_μB": 0, "structure": "One Se lies 2.06 Å beyond the sheet's outer plane of atoms, in line with a site of S along the normal, with 1 S at 2.10 Å."}, {"method": "r²SCAN+rVV10, roughly, in the small cell", "above_the_lowest_eV": 2.4, "net_spin_μB": 0, "structure": "One Se lies 1.23 Å beyond the sheet's outer plane of atoms, with 1 S at 2.12 Å and 1 W at 2.77 Å. Of the host's atoms, these have drawn apart: S–W from 2.41 to 3.31 Å."}], "run_times": ["r²SCAN+rVV10 single point in our DFT code (48 atoms): 13 s on 4 vCPUs (AMD EPYC).", "r²SCAN+rVV10 rough relaxations of the search, up to eight in turn, in our DFT code, 15 runs (49 atoms): 58 to 2,517 s each on 4 vCPUs (AMD EPYC, Intel Xeon).", "relaxations with a learned potential, and not DFT (49 atoms): 9 s on one shared H100.", "relaxations with the learned potential PET-MAD, and not DFT (49 atoms): 103 s on 16 vCPUs (AMD EPYC).", "r²SCAN+rVV10 single point in our DFT code, 5 runs (108 to 109 atoms): 21 to 47 s each on 16 vCPUs (AMD EPYC, Intel Xeon).", "r²SCAN+rVV10 relaxation in our DFT code, 6 runs (109 atoms): 37 to 160 s each on 16 vCPUs (AMD EPYC, Intel Xeon).", "HSE06 single point in our DFT code (108 atoms): 15 s on one H200.", "HSE06 relaxation in our DFT code, 3 runs (109 atoms): 10 to 19 s each on one H200.", "HSE06 relaxation in our DFT code, 2 runs (109 atoms): 375 to 740 s each on 16 vCPUs (Intel Xeon).", "HSE06 relaxation in our DFT code, 3 runs (109 atoms): 15 to 24 s each on one H100.", "HSE06 search for a lower electronic state in our DFT code, 3 runs (109 atoms): 26 to 35 s each on one H200.", "screened hybrid single point in our DFT code (108 atoms): 20 s on one H200.", "screened hybrid single point with a search for a lower electronic state in our DFT code, 3 runs (109 atoms): 32 to 90 s each on one H200.", "rev-vdW-DF2 single point in our DFT code (108 atoms): 19 s on 16 vCPUs (AMD EPYC).", "rev-vdW-DF2 relaxation with a search for a lower electronic state in our DFT code, 4 runs (109 atoms): 47 to 238 s each on 16 vCPUs (Intel Xeon).", "r²SCAN+rVV10 search for a lower electronic state in our DFT code, 3 runs (109 atoms): 146 to 312 s each on 16 vCPUs (AMD EPYC, Intel Xeon).", "r²SCAN+rVV10 spin–orbit single point in our DFT code (108 atoms): 9 s on one H200.", "r²SCAN+rVV10 spin–orbit single point with a search for a lower electronic state in our DFT code, 2 runs (109 atoms): 14 to 27 s each on one H200.", "HSE06 search for a lower electronic state in our DFT code (109 atoms): 55 s on one H100.", "screened hybrid single point with a search for a lower electronic state in our DFT code (109 atoms): 38 s on one H100.", "r²SCAN+rVV10 spin–orbit single point with a search for a lower electronic state in our DFT code (109 atoms): 24 s on one H100."]}